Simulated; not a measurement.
{"formula": "NpOBr", "space_group": "R-3m", "property": "relaxed structure and formation energy", "method": {"name": "r²SCAN+rVV10", "program": "dft", "known_error": "On compounds of Pa to Cm in our tests, with or without rVV10, it missed over 50 measured formation enthalpies by 0.07 to 0.08 eV per atom and 147 volumes by 2.2% on average."}, "notes": ["A learned potential took the relaxation's first steps, and DFT finished it. No distortion of lower symmetry was looked for, except any that an order of spins or orbitals brings, so the crystal may be unstable against one.", "The values with spin–orbit coupling rest on a further run, with no atom moved and the spins started along c. All the others leave it out. With Pa to Cm we haven't tested the coupling's effect on the formation energy against measurement, and it can differ much between functionals and between programs.", "The hull is built from a list of measured and predicted phases of these elements, in the same method. Most of those were relaxed by a learned potential and then loosely by DFT, which in a few left the potential's cell as it was.", "In our tests the cohesive energies of Th to Cm missed by up to 1 eV per atom.", "The formation energy is relative to α-Np, O₂ molecules and solid Br₂.", "A partly filled 5f shell has several states in r²SCAN, and a calculation can end in one that is up to 0.1 eV per atom above the lowest, with another gap and another ranking of the magnetic orders.", "The moments on neptunium are the spins alone, without the orbital moment, which opposes the spin and is usually as large or larger. The real moments on neptunium, and their order, may be quite different, or they may vanish.", "Neptunium has no stable isotope, so this crystal is radioactive.", "Its gap is called direct or indirect in the zone of the magnetic cell, which is twice as large as the crystal's primitive cell and folds its bands. r²SCAN puts the filled 5f levels of neptunium too high and the empty ones too low, so the real gap may be much wider than r²SCAN's, as it was by 1.5 to 2 eV in our tests of three dioxides.", "With spin–orbit coupling a gap in r²SCAN+rVV10 is usually too narrow, so it needn't be nearer the real one than the gap without.", "r²SCAN+rVV10 can choose the wrong magnetic order, or give one to a crystal that really has none."], "values": {"formation_energy_eV_per_atom": -2.858, "energy_above_hull_meV_per_atom": 68, "cohesive_energy_eV_per_atom": 5.94, "band_gap_eV": 1.02, "gap_is_direct": false, "least_direct_gap_eV": 1.08, "density_g_per_cm3": 8.08, "volume_Å3_per_atom": 22.8, "magnetic_order": "antiferromagnetic", "kind_of_order_is_decided_in_this_method": true, "net_moment_μB_per_formula_unit": 0.0, "formation_energy_with_spin_orbit_eV_per_atom": -2.793, "band_gap_with_spin_orbit_eV": 0.85, "dimensions_of_bonding": 2, "is_polar": false, "nearest_neighbours_Å": {"Np–O": 2.36, "Np–Br": 3.03}, "neighbours": {"Np": "4 O (3 at 2.36 and 1 at 2.38 Å) and 3 Br at 3.03 Å", "O": "4 Np (3 at 2.36 and 1 at 2.38 Å)", "Br": "3 Np at 3.03 Å"}, "shortest_distances_of_other_pairs_Å": {"Np–Np": 3.76}, "lowest_mixture_of_other_formulas": [{"formula": "Np2O3", "space_group": "Ia-3", "share_of_atoms": 0.556, "formation_energy_eV_per_atom": -3.378, "structure_is_by_analogy": true}, {"formula": "NpBr3", "space_group": "P6_3/m", "share_of_atoms": 0.444, "formation_energy_eV_per_atom": -1.952, "structure_is_from": "the Materials Project"}], "energy_above_that_mixture_meV_per_atom": -114}, "structure": {"cell": {"a": 3.952, "c": 30.331}, "sites": [["Np", "6c", 0, 0, 0.216], ["O", "6c", 0, 0, 0.1377], ["Br", "6c", 0, 0, 0.3851]], "relaxed_in": "r²SCAN+rVV10", "before_relaxation": {"source": "a calculated one from the Alexandria database", "space_group": "R-3m", "cell": {"a": 3.899, "c": 32.044}, "sites": [["Np", "6c", 0, 0, 0.212], ["O", "6c", 0, 0, 0.1396], ["Br", "6c", 0, 0, 0.3921]]}}, "notes_on_the_results": {"notes": ["Through its 4 O and 3 Br, Np shares edges with 9 Np.", "The strongest bonds, judged by their lengths, form layers, and the shortest contact between those is Br–Br at 3.88 Å.", "The crystal lies 68 meV per atom above another structure of this formula, one built by analogy with a form of PuOBr, in space group P4/nmm. That structure has a formation energy of −2.926 eV per atom and 19.8 Å³ per atom, and is listed with 6 atoms in its primitive cell. On its own mesh of k-points, that structure's gap is 1.4 eV in r²SCAN+rVV10 (a full calculation may find another magnetic order, and a gap that differs by about 1 eV).", "In its magnetic order, a distortion strains the crystal by up to 0.5% and shifts atoms by up to 0.03 Å, which is averaged out in the structure that is given. Before that averaging, Np has 4 O (2 at 2.34, 1 at 2.38 and 1 at 2.41 Å)."]}, "run_times": {"relaxation_and_ground_state": ["The learned potential PET-OMat, first guess at the structure, which DFT may not use (6 atoms): 7 s on 4 vCPUs (Intel Xeon).", "r²SCAN+rVV10 single point, 9 runs (spin-polarised): from 24 s (6 atoms, 192 k-points, light settings) to 1.9 min (6 atoms, 392 k-points) on 4 vCPUs (Intel Xeon), summing to 9.1 min.", "r²SCAN+rVV10 single point, 8 runs (spin-polarised, light settings): from 44 s to 3.8 min (both of those: 12 atoms, 100 k-points) on 16 vCPUs, summing to 16 min.", "r²SCAN+rVV10 relaxation, 12 runs (spin-polarised): from 70 s (6 atoms, 338 k-points, 2 steps) to 22 min (12 atoms, 80 k-points, 9 steps) on 16 vCPUs (Intel Xeon), summing to 1.7 h.", "r²SCAN+rVV10 relaxation, with its SCF unconverged, 4 runs (12 atoms, spin-polarised): from 2.7 min to 9.1 min (both of those: 144 k-points) on 16 vCPUs (Intel Xeon), summing to 19 min.", "r²SCAN+rVV10 single point with band energies, 3 runs (12 atoms, 256 k-points, spin-polarised): from 2.2 min (bands at 24 k-points) to 2.7 min (bands at 25 k-points) on 16 vCPUs (Intel Xeon), summing to 7.6 min.", "r²SCAN+rVV10 single point with band energies (12 atoms, 25 k-points, bands at 12 k-points, spin-polarised): 2.4 min on 4 vCPUs (Intel Xeon).", "r²SCAN+rVV10+SOC single point with band energies, 2 runs (12 atoms, 25 k-points): 4.8 min (bands at 12 k-points) and 20 min (with a search for the band edges over many further k-points) on 16 vCPUs (Intel Xeon).", "Together these used 45 vCPU-hours."]}}